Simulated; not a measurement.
{"formula": "RbK2Sn2Cl7", "space_group": "Imm2", "property": "orbital make-up of the electronic states", "method": {"name": "r²SCAN+rVV10, with Löwdin's projections of the states", "program": "our DFT code", "known_error": "In our tests on 61 crystals, our DFT code and VASP agreed within 0.05 eV on a centre and 1 point on a share nine times in ten, but another choice of orbitals often changes a share by 10 to 60% of itself, and typically moves a centre by 0.1 eV, or by 0.3 for an early metal's d and 0.7 for a metal's p."}, "notes": ["Our DFT code projects the states on free atoms' orbitals, made orthogonal by Löwdin's method, and our own script averages over energy, so counts and shares are approximate.", "A shell's centre is the mean energy of the middle 80% of its filled states, over all its element's atoms, and its marks are the means around their 10% and 90% points. Its count includes its share of the bonds, so a formally empty shell has one too.", "Energies are from the valence-band top, and states are counted down to −17 eV. A shell may have gaps between its marks, so its centre is a mean and needn't be a level. Weight in a distant band can pull a mark far out, and the centre too.", "The shares of the highest filled and the lowest empty state are means over any states that are degenerate with them. Those within 0.3 eV can differ, since a flatter band nearby can outweigh that state.", "The rest of the states lies in shells that aren't named, such as most elements' outer s, or in no orbital, as between the atoms. Most metals' empty p shells aren't projected on, so their neighbours' counts and shares take in part of that weight.", "These states are calculated without spin–orbit coupling, which would split Rb 4p and Sn 5p.", "The remaining notes are on the crystal's structure and ground state.", "The gap of a halide in r²SCAN+rVV10 is typically 25 to 35% too narrow, by our tests.", "With spin–orbit coupling a gap in r²SCAN+rVV10 is usually too narrow, so it needn't be nearer the real one than the gap without."], "caution": "The crystal's structure or ground state is in some doubt; see the notes after the results.", "structure": {"cell": {"a": 5.665, "b": 22.945, "c": 6.15}, "sites": [["Rb", "2a", 0, 0, 0], ["K", "4d", 0, 0.2714, 0.2773], ["Sn", "4d", 0, 0.3828, 0.8438], ["Cl", "2b", 0, 0.5, 0.8965], ["Cl", "4d", 0, 0.1225, 0.3138], ["Cl", "4d", 0, 0.2613, 0.7684], ["Cl", "4d", 0, 0.4028, 0.4413]], "relaxed_in": "r²SCAN+rVV10", "starting_structure": "a calculated one from the Alexandria database"}, "values": {"filled_shells": {"Rb 4p": {"electrons_per_atom": 6.0, "centre_eV": -10.57, "lower_mark_eV": -10.6, "upper_mark_eV": -10.5}, "K 3p": {"electrons_per_atom": 6.0, "centre_eV": -12.88, "lower_mark_eV": -13.0, "upper_mark_eV": -12.7}, "Sn 5s": {"electrons_per_atom": 1.9, "centre_eV": -5.04, "lower_mark_eV": -8.7, "upper_mark_eV": -0.7}, "Sn 5p": {"electrons_per_atom": 1.5, "centre_eV": null, "lower_mark_eV": null, "upper_mark_eV": -1.4}, "Cl 3p": {"electrons_per_atom": 5.6, "centre_eV": -2.8, "lower_mark_eV": -4.3, "upper_mark_eV": -2.0}}, "shares_within_0.3_eV_of_the_valence_band_top_percent": {"Cl 3p": 51, "Sn 5s": 32, "Sn 5p": 14, "the rest": 2}, "shares_within_0.3_eV_of_the_conduction_band_bottom_percent": {"Sn 5p": 81, "Cl 3p": 6, "the rest": 13}, "shares_of_the_highest_filled_state_percent": {"Cl 3p": 48, "Sn 5s": 33, "Sn 5p": 17, "the rest": 2}, "shares_of_the_lowest_empty_state_percent": {"Sn 5p": 83, "Cl 3p": 4, "the rest": 13}}, "ground_state": {"method": "r²SCAN+rVV10", "program": "our DFT code", "energy_above_hull_meV_per_atom": 64, "magnetic_order": "none"}, "notes_on_the_results": {"notes": ["Part of Sn 5p lies far down, among the s bands, which pull its lower mark down to −15.2 eV, and can pull its centre too, which comes out at −5.17 eV, so neither is given as a value.", "The highest energy at which Rb 4p holds most of the states is −10.49 eV, and the next band begins 2.95 eV above that. The highest energy at which K 3p holds most of the states is −12.59 eV, and the next band begins 1.95 eV above that.", "The remaining notes are on the crystal's structure and ground state.", "The crystal's relaxation moved far from the starting structure."]}, "run_times": {"this_property": ["Our DFT code, r²SCAN+rVV10 single point with density of states (12 atoms, 5×5×5 k-mesh, 10×10×10 k-mesh for the density of states): 95 s on 16 vCPUs (Intel Xeon)."]}}